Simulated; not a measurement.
{"material": "amorphous SiO₂/largely crystalline HfO₂ with an oxide layer of 75% Ho and 25% Gd", "family": "dipole layers between amorphous silica and largely crystalline hafnia", "design": {"dopant": "Ho", "codopant": "Gd", "share": 25}, "added_cations_1e14_per_cm2": {"Gd": 1.81, "Ho": 5.44}, "method": "Learned potentials made this structure. NEP89 quenched the two films, and PET-MAD relaxed them, and then, with every mass set to 25 u, melted the middle of the stack at 5000 K, held it at 3200 K for 4.5 ps, cooled it to 1400 K in 9 ps and then to 100 K, and relaxed it. r²SCAN in VASP at 420 eV (PAW, Γ point, dipole correction) then relaxed it for up to 12 steps, towards 0.12 eV/Å. Atoms tagged 0 stayed where the potentials put them, and those tagged 2 moved as one body. A threshold shift is the vacuum step of a blank, which is the same stack with a layer of HfO₂, less this stack's. The learned potential is poor for open 4f shells, so it melted Y in place of Gd, and only the DFT relaxation tells the two apart. There Gd is trivalent, with its 4f electrons held in the core, so their levels are left out of the gap. The learned potential is poor for open 4f shells, so it melted Y in place of Ho, and only the DFT relaxation tells the two apart. There Ho is trivalent, with its 4f electrons held in the core, so their levels are left out of the gap. Our DFT code has no PAW file of Eu, Gd or Yb with 4f in the core, so VASP calculated these cells. The undoped ones are our DFT code's.", "check_against_measurements": "This method missed its check: for six elements, differences between mean shifts were 0.32 V off, where 0.25 was allowed and predicting no change gives 0.44. That supports a large change's direction, and not its size. The other quantities are unchecked. Measured with Gd alone, in other stacks: about −0.35 V from a cap of unknown dose, though +0.11 V without the gate's silicon overlayer (Caraveo-Frescas et al., Applied Physics Letters, 2012). No measured shift was compared for Ho.", "limits": "There is no silicon channel, gate metal or fixed charge, and the layer was put at the interface by hand. The potentials have no explicit long-range electrostatics. PET-MAD's energies favour large dipoles more than r²SCAN's do, so it probably exaggerates differences between layers. The slab's free faces can set its gap. The melt's height is fixed by an assumed volume for each oxide, which the added thickness mostly repeats.", "note": "This is one small glass. Its step scatters from glass to glass by 0.6 to 1.2 V, depending on the layer, so only the mean of many is a prediction. A state's shares are of its weight inside VASP's PAW spheres, and another division would give other shares.", "caution": "Some of these results are doubtful; see the notes after them.", "zero_of_the_shifts": "The blank only adds HfO₂ to HfO₂, which should shift nothing, yet its vacuum step lies 0.26 ± 0.05 V from that of the stack with no layer, for an unknown cause. So the zero of these shifts is unsure by about that much, and those from the blank were mostly more negative than the measured ones. This layer's mean shift is negative from the blank and positive from the stack with no layer, so the calculation doesn't show which way it moves a threshold.", "threshold_shift_of_all_cells_V": {"mean": -0.245, "standard_error": 0.076, "cells": 127, "mean_from_the_stack_with_no_layer": 0.015}, "r2SCAN": {"vacuum_step_hafnia_less_silica_eV": -1.184, "slab_gap_eV": 3.821, "highest_filled_state_shares": {"O": 0.93, "Si": 0.0, "Hf": 0.05, "Ho": 0.02, "Gd": 0.0}, "lowest_empty_state_shares": {"O": 0.14, "Si": 0.0, "Hf": 0.82, "Ho": 0.03, "Gd": 0.01}, "threshold_shift_V": 0.038, "largest_force_left_eV_per_angstrom": 0.072, "dopants": {"Gd": {"effective_coordination_number": 5.85, "oxygen_bond_angstrom": 2.29, "share_of_its_oxygens_on_Si": 0.18, "share_of_its_oxygens_on_Hf": 0.91}, "Ho": {"effective_coordination_number": 4.35, "oxygen_bond_angstrom": 2.211, "share_of_its_oxygens_on_Si": 0.24, "share_of_its_oxygens_on_Hf": 0.65}}, "Si_O_Si_bridges": 42, "oxygens_on_one_Si": 12, "O_O_bonds": 0}, "structure_from_the_learned_potentials": {"cell_angstrom": [10.5, 10.5, 29.0], "elements": "O O O O O O O O O Si O O Si Si O Si Si Si O O O O O O O Si O O O O O Si O O O O O O O O O O Si Si Si O Si O O O Si O O O Si Si O O Si Si Si O Si O Si Si O O Si O Si Si O Hf O O Hf Hf Hf O O Hf Hf O O O O Hf O O O O Hf Hf Hf Hf Hf O O O O Hf Hf O O O Hf O Hf O O O Hf Hf O O Hf O O Hf O Hf O O O Hf Hf O O O O O O Hf O O O O O O O O O O Ho O Gd Ho O O Gd Ho O Ho O Ho O O O O O O O Ho", "tags": "01101110110101000101001000100111001000011100110111111101000100000100111121112212122111121122111111222112222212221121222222121221111122122212111111111111111111111111", "positions_angstrom": [[2.528, 2.356, 7.678], [4.565, 9.277, 9.818], [9.064, 8.907, 10.633], [9.384, 2.866, 5.405], [2.823, 2.708, 12.235], [0.44, 4.82, 12.102], [1.658, 8.566, 17.937], [5.701, 1.542, 8.063], [4.324, 2.015, 10.212], [1.59, 7.965, 9.803], [9.777, 0.232, 5.675], [0.738, 6.76, 10.493], [1.121, 2.605, 8.452], [7.425, 2.399, 13.7], [4.651, 5.591, 5.135], [5.046, 5.304, 8.289], [5.757, 1.38, 6.45], [9.843, 9.932, 9.669], [10.267, 6.33, 7.49], [7.023, 0.885, 14.211], [6.161, 8.542, 7.793], [0.676, 4.146, 8.295], [7.073, 0.035, 11.082], [8.3, 8.687, 6.123], [2.06, 7.514, 8.276], [2.782, 2.344, 6.059], [2.832, 0.215, 11.259], [6.246, 7.569, 5.35], [6.214, 5.723, 7.258], [7.497, 8.585, 12.753], [0.887, 9.422, 9.76], [10.064, 5.764, 11.12], [2.756, 3.814, 5.371], [6.211, 10.37, 5.976], [7.092, 2.348, 9.956], [10.495, 1.789, 7.61], [9.468, 9.701, 8.129], [2.093, 6.323, 5.966], [4.251, 1.66, 5.837], [1.848, 2.857, 14.942], [1.56, 2.174, 9.957], [6.715, 7.958, 10.307], [6.706, 8.83, 6.296], [8.045, 3.649, 5.991], [3.76, 9.386, 11.257], [9.182, 3.28, 18.489], [3.29, 5.213, 5.954], [8.155, 2.225, 12.229], [10.232, 5.416, 16.091], [4.788, 6.661, 9.165], [2.866, 1.809, 10.914], [5.469, 4.069, 9.177], [9.389, 0.915, 10.194], [8.982, 6.542, 11.991], [1.117, 7.121, 7.005], [7.963, 1.388, 10.886], [1.428, 1.684, 5.41], [7.371, 4.934, 5.163], [9.78, 4.975, 8.257], [0.002, 3.865, 19.26], [6.162, 5.963, 5.652], [6.855, 2.518, 6.015], [9.676, 9.382, 6.558], [8.59, 4.231, 7.431], [10.389, 1.69, 5.979], [5.536, 8.117, 9.223], [3.717, 4.89, 7.484], [0.492, 8.458, 6.313], [7.549, 8.998, 11.202], [9.321, 5.176, 9.794], [5.604, 2.473, 9.368], [8.033, 7.096, 13.187], [3.524, 9.002, 23.865], [3.805, 2.975, 14.033], [6.847, 9.673, 16.311], [4.634, 7.109, 15.197], [1.775, 2.602, 23.435], [1.776, 7.851, 23.432], [1.858, 1.703, 19.75], [7.027, 6.562, 23.801], [4.07, 4.942, 13.243], [3.524, 5.187, 22.334], [5.275, 7.85, 23.433], [0.119, 0.265, 19.926], [1.651, 6.275, 14.188], [7.131, 5.354, 16.092], [7.07, 5.492, 20.3], [0.029, 10.437, 22.334], [7.09, 2.472, 16.889], [3.94, 1.064, 14.588], [0.023, 3.752, 23.858], [5.274, 9.317, 22.045], [8.736, 6.565, 16.345], [5.273, 6.405, 19.73], [3.439, 9.641, 18.255], [7.062, 9.552, 18.251], [7.212, 4.095, 17.886], [6.843, 7.892, 19.38], [0.026, 6.563, 23.801], [3.527, 1.312, 23.807], [1.776, 4.066, 22.043], [5.308, 1.475, 19.797], [10.427, 9.546, 18.226], [8.778, 9.321, 22.041], [1.778, 1.34, 21.853], [8.779, 6.592, 21.847], [8.775, 2.6, 23.428], [0.026, 9.004, 23.859], [8.694, 1.655, 19.792], [7.022, 3.75, 23.854], [5.272, 1.338, 21.847], [7.026, 1.311, 23.798], [8.644, 6.906, 19.712], [5.522, 5.42, 14.686], [5.275, 6.589, 21.849], [8.843, 8.265, 17.686], [5.274, 2.601, 23.428], [8.775, 4.069, 22.04], [8.781, 1.341, 21.845], [0.025, 5.186, 22.333], [1.778, 6.588, 21.849], [7.026, 10.434, 22.332], [7.082, 0.184, 20.211], [3.525, 3.753, 23.86], [4.003, 7.937, 19.138], [7.024, 5.186, 22.332], [3.525, 10.435, 22.338], [3.73, 2.618, 19.41], [3.412, 0.176, 20.192], [8.54, 5.693, 18.203], [6.06, 3.286, 13.784], [10.334, 8.012, 19.74], [1.778, 9.315, 22.041], [8.777, 7.853, 23.429], [8.636, 0.365, 18.208], [3.525, 6.561, 23.804], [0.026, 1.311, 23.804], [5.273, 4.067, 22.038], [5.422, 5.026, 18.263], [7.026, 9.002, 23.858], [6.896, 2.704, 19.602], [6.8, 6.116, 13.343], [10.493, 5.316, 20.01], [2.401, 5.986, 17.585], [8.355, 0.982, 15.971], [0.021, 2.7, 20.418], [3.434, 4.177, 17.767], [0.21, 4.273, 14.402], [3.534, 5.46, 20.213], [2.091, 0.753, 17.968], [1.835, 6.881, 19.505], [1.982, 0.78, 15.752], [8.771, 2.846, 14.578], [2.597, 7.254, 15.895], [4.513, 9.161, 12.628], [2.472, 5.961, 12.342], [3.435, 9.48, 16.206], [1.383, 3.44, 18.524], [10.488, 10.466, 16.301], [4.275, 4.051, 15.745], [5.27, 0.104, 18.294], [2.739, 8.046, 10.989], [8.869, 7.338, 14.524], [5.304, 9.812, 14.615]]}, "structure_after_r2SCAN": {"cell_angstrom": [10.5, 10.5, 29.0], "elements": "O O O O O O O O O Si O O Si Si O Si Si Si O O O O O O O Si O O O O O Si O O O O O O O O O O Si Si Si O Si O O O Si O O O Si Si O O Si Si Si O Si O Si Si O O Si O Si Si O Hf O O Hf Hf Hf O O Hf Hf O O O O Hf O O O O Hf Hf Hf Hf Hf O O O O Hf Hf O O O Hf O Hf O O O Hf Hf O O Hf O O Hf O Hf O O O Hf Hf O O O O O O Hf O O O O O O O O O O Ho O Gd Ho O O Gd Ho O Ho O Ho O O O O O O O Ho", "tags": "01101110110101000101001000100111001000011100110111111101000100000100111121112212122111121122111111222112222212221121222222121221111122122212111111111111111111111111", "positions_angstrom": [[2.528, 2.356, 7.678], [4.574, 9.259, 9.804], [9.071, 8.847, 10.629], [9.384, 2.866, 5.405], [2.749, 2.664, 12.228], [0.477, 4.661, 12.023], [1.747, 8.315, 17.832], [5.701, 1.542, 8.063], [4.31, 2.015, 10.227], [1.615, 7.905, 9.819], [9.777, 0.232, 5.675], [0.812, 6.646, 10.459], [1.121, 2.605, 8.452], [7.521, 2.194, 13.689], [4.651, 5.591, 5.135], [5.046, 5.304, 8.289], [5.757, 1.38, 6.45], [9.854, 9.875, 9.673], [10.267, 6.33, 7.49], [7.119, 0.668, 14.14], [6.161, 8.542, 7.793], [0.676, 4.146, 8.295], [7.088, -0.035, 11.062], [8.3, 8.687, 6.123], [2.06, 7.514, 8.276], [2.782, 2.344, 6.059], [2.85, 0.163, 11.25], [6.246, 7.569, 5.35], [6.214, 5.723, 7.258], [7.483, 8.463, 12.73], [0.89, 9.354, 9.79], [10.124, 5.693, 11.112], [2.756, 3.814, 5.371], [6.211, 10.37, 5.976], [7.072, 2.308, 9.985], [10.495, 1.789, 7.61], [9.468, 9.701, 8.129], [2.093, 6.323, 5.966], [4.251, 1.66, 5.837], [1.929, 2.58, 14.908], [1.551, 2.129, 9.945], [6.726, 7.898, 10.276], [6.706, 8.83, 6.296], [8.045, 3.649, 5.991], [3.777, 9.324, 11.246], [9.257, 2.934, 18.402], [3.29, 5.213, 5.954], [8.233, 2.121, 12.207], [10.242, 5.109, 15.782], [4.77, 6.656, 9.152], [2.847, 1.759, 10.907], [5.458, 4.06, 9.179], [9.401, 0.865, 10.17], [9.156, 6.547, 12.04], [1.117, 7.121, 7.005], [7.974, 1.321, 10.857], [1.428, 1.684, 5.41], [7.371, 4.934, 5.163], [9.78, 4.975, 8.257], [0.074, 3.515, 19.182], [6.162, 5.963, 5.652], [6.855, 2.518, 6.015], [9.676, 9.382, 6.558], [8.59, 4.231, 7.431], [10.389, 1.69, 5.979], [5.539, 8.098, 9.212], [3.717, 4.89, 7.484], [0.492, 8.458, 6.313], [7.554, 8.923, 11.193], [9.315, 5.161, 9.797], [5.594, 2.462, 9.378], [8.123, 7.023, 13.197], [3.606, 8.642, 23.721], [3.842, 2.78, 14.008], [6.934, 9.444, 16.215], [4.794, 6.837, 15.138], [1.857, 2.242, 23.29], [1.857, 7.49, 23.288], [1.95, 1.366, 19.631], [7.109, 6.201, 23.657], [4.208, 4.708, 13.135], [3.606, 4.826, 22.19], [5.357, 7.49, 23.289], [0.229, -0.067, 19.757], [1.846, 6.021, 14.08], [7.208, 5.039, 16.011], [7.167, 5.134, 20.146], [0.11, 10.077, 22.19], [7.19, 2.179, 16.815], [4.048, 0.882, 14.52], [0.105, 3.392, 23.714], [5.356, 8.957, 21.901], [8.792, 6.243, 16.214], [5.362, 6.089, 19.596], [3.536, 9.34, 18.122], [7.142, 9.22, 18.136], [7.312, 3.796, 17.815], [6.928, 7.539, 19.248], [0.108, 6.203, 23.657], [3.608, 0.952, 23.663], [1.858, 3.706, 21.899], [5.393, 1.142, 19.675], [10.471, 9.208, 18.096], [8.859, 8.961, 21.897], [1.859, 0.979, 21.709], [8.86, 6.232, 21.702], [8.857, 2.24, 23.283], [0.108, 8.644, 23.714], [8.768, 1.315, 19.673], [7.104, 3.39, 23.71], [5.354, 0.978, 21.703], [7.108, 0.951, 23.654], [8.722, 6.554, 19.585], [5.659, 5.164, 14.568], [5.357, 6.229, 21.705], [8.891, 7.942, 17.561], [5.355, 2.24, 23.284], [8.856, 3.709, 21.895], [8.862, 0.981, 21.701], [0.106, 4.826, 22.188], [1.86, 6.228, 21.705], [7.107, 10.074, 22.188], [7.158, -0.164, 20.084], [3.607, 3.393, 23.716], [4.117, 7.607, 18.948], [7.106, 4.826, 22.188], [3.607, 10.075, 22.194], [3.814, 2.284, 19.369], [3.483, -0.188, 20.059], [8.702, 5.357, 18.059], [6.17, 3.087, 13.776], [10.381, 7.685, 19.602], [1.86, 8.954, 21.897], [8.858, 7.493, 23.285], [8.706, 0.025, 18.105], [3.607, 6.201, 23.66], [0.107, 0.951, 23.66], [5.354, 3.707, 21.894], [5.519, 4.718, 18.151], [7.108, 8.642, 23.714], [6.979, 2.357, 19.5], [6.987, 5.92, 13.311], [10.556, 4.969, 19.922], [2.442, 5.686, 17.428], [8.447, 0.688, 15.902], [0.092, 2.343, 20.329], [3.506, 3.866, 17.68], [0.287, 3.888, 14.229], [3.629, 5.132, 20.07], [2.288, 0.515, 17.819], [1.921, 6.582, 19.374], [2.071, 0.484, 15.671], [8.904, 2.56, 14.551], [2.778, 6.965, 15.772], [4.575, 9.085, 12.585], [2.578, 5.669, 12.246], [3.53, 9.22, 16.068], [1.452, 3.106, 18.444], [10.586, 10.205, 16.241], [4.339, 3.863, 15.636], [5.358, -0.217, 18.184], [2.77, 7.983, 10.991], [8.868, 7.345, 14.57], [5.402, 9.668, 14.546]]}, "notes_on_the_results": {"known_limit": "Where our DFT code holds a lanthanide's 4f shell in the core, it uses pslibrary's PAW files with an added f projector. That projector was set by agreement with VASP, so a repeat in VASP isn't wholly independent. "}, "run_times": ["melt and quench of 2 cells with the learned potential PET-MAD, 64 runs (164 atoms): 2,476 to 5,236 s each on 4 vCPUs (AMD EPYC, Intel Xeon).", "r²SCAN relaxation in VASP, 128 runs (164 atoms): 1,748 to 6,874 s each on 16 vCPUs (AMD EPYC, Intel Xeon).", "HSE06 single point in VASP, 4 runs (164 atoms): 1,313 to 2,103 s each on 16 vCPUs (AMD EPYC, Intel Xeon)."]}